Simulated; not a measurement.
{"what": "The passage of one Zn atom through monolayer 1T-SnS₂ with one S vacancy in the upper face.", "series": ["Metals through monolayer 1T-SnS₂ with one S vacancy in the upper face (the metal changes)", "Zn through openings in monolayer 1T-SnS₂ (the opening changes)", "Zn through sheets with one chalcogen vacancy in the upper face (the sheet changes)"], "method": "Plane-wave PAW DFT in our DFT code, with a smooth cutoff about 360 eV, Gaussian smearing of 0.01 eV, a dipole correction and a search for lower electronic states at each minimum and top. Structures, and every value that names no other method, are from r²SCAN+rVV10 on Γ alone, at its own lattice constant. The values of HSE06+rVV10, rev-vdW-DF2, RPBE are single points at those structures, and not their own minima or saddles. HSE06's rVV10 has our DFT code's own fitted damping. RPBE has no dispersion. Each value under energies includes the change that r²SCAN+rVV10 gave on a Γ-centred 3×3 k-mesh. The periodic cell is neutral, with one guest, and the sheet free-standing, with no substrate, metal film or field. Energies are static, with no zero-point or thermal terms, and with collinear spin and no spin–orbit coupling.", "search": "The learned potential PET-MAD-S 1.6 proposed the structures: it dropped the atom on up to ten spots of each face (or of one, where they're alike) and put it at 16 random places in the sheet, all within 2.7 Å of the defect's middle, and relaxed 12 ways through, of which 1 had its minima relaxed in DFT. The minima and tops given here were then relaxed in r²SCAN+rVV10, with every atom free and the cell fixed, the tops by a climbing elastic band. The atom was also dropped into the widest channel in r²SCAN+rVV10 itself. The path is the lowest over all those hops, which may be joined through copies by symmetry. Hops that looked far lower than the highest weren't climbed. No search was made for a path on which one of the sheet's atoms goes on in the guest's place, so a lower route may exist. Bands were split at their relaxed dips, which then count as stops.", "lab_check": "The barriers are unchecked, as we found no measured one for a metal's passage through a known opening. Against related measurements, mostly on supported sheets or bulk crystals, r²SCAN+rVV10 missed two of our marks. Taking a top under the free atom's energy plus 0.3 eV as passable, it gave 4 of 5 reported outcomes (3 of them inferred with DFT's help), but not the only one that was blocked, Au at bilayer silica. For K on graphene it gave a binding 46% (0.46 eV) stronger, and a height just over 7% lower, than those on graphite, against marks of 25% and 7%. It met our marks on 6 bond lengths in graphene's holes (1.2% off on average; 4 are EXAFS fits of N-doped carbon powders) and on adatoms' sites and magnetism (5 of 6 right, but not Co's site).", "known_errors": "The search can miss a lower path or minimum. A second one, with other random starts and twice the effort, moved 5 of 58 random cases' barriers by over 0.1 eV: one down by 0.4 eV (53%), and four up by 8 to 14%. Another learned potential led DFT to a barrier over 0.1 eV lower in 2 of 27 (by 4 to 5%), and to such a deeper minimum in 1 of 28 (by 7% of its binding). Cells about twice as large moved 10 barriers by 0.05 eV on average (1.5% of their mean, but 45% of the smallest), and their binding energies by up to 7%, though the cases that depend most on the k-mesh weren't among them. In 4 cases VASP, on the same structures, differed by up to 0.02 eV in the barrier (at most 8%) and up to 0.13 eV in the binding energy (29% of that one).", "definitions": "A minimum counts if the guest has pulled none of the sheet's atoms from its place and lies within 3.5 Å of the defect's axis, or else only where no other was found. A landing is the lowest such one that an atom dropped from that side relaxed into, which can lie within the sheet, or at which the proposed paths stopped at over 2.0 Å from the middle on that side, if the way from there has the same top. A barrier is the path's top over that landing, so it leaves out the energy to get away again afterwards. The binding energy is the free atom's and the empty sheet's, less that of the deepest minimum that counts, which needn't lie on the path. A height is over the sheet's middle plane, as that lies about the atom. The solid metal is hcp Zn. An atom is out of its place if it has lost over half of its bonds or, except at a landing, if the guest has taken its site. Such exchanges weren't searched for, and can lie much deeper. Where the atom slides on from such a landing, over humps of under 0.1 eV, to a minimum that still lies over 0.2 Å on its side, that is the landing instead.", "doubts": ["Some of these results are doubtful; see the notes after them."], "empty_sheet": {"cell": "Sn16S31", "unstrained_lattice_constant_A": 3.655, "faces_are_alike": false, "widest_straight_channel_radius_to_the_nuclei_A": 1.97, "cell_moment_muB": {"r²SCAN+rVV10": 0.0, "HSE06+rVV10": 0.0, "rev-vdW-DF2": 0.0, "RPBE": 0.0}, "highest_filled_and_lowest_empty_level_from_the_upper_vacuum_eV": {"r²SCAN+rVV10": [-6.21, -5.1], "HSE06+rVV10": [-6.47, -4.92]}, "about": "This is the lowest form that was found from starts near the plain cut. One whose atoms have hopped to other sites could be lower.", "largest_move_as_the_opening_relaxed_A": 0.54}, "free_atom_moment_muB": {"r²SCAN+rVV10": 0.0, "HSE06+rVV10": 0.0, "rev-vdW-DF2": 0.0, "RPBE": 0.0}, "outcome": "From below the atom can stop at a height of -2.3 Å, but a way that never rises more than 0.1 eV above that leads on to a minimum that is 0.73 eV lower, in r²SCAN+rVV10 on the coarser k-mesh. So that minimum is taken as the landing.", "energies": {"barrier_from_above_eV": {"r²SCAN+rVV10": 0.32, "HSE06+rVV10": 0.3, "rev-vdW-DF2": 0.55, "RPBE": 0.55}, "barrier_from_below_eV": {"r²SCAN+rVV10": 1.69, "HSE06+rVV10": 1.64, "rev-vdW-DF2": 1.8, "RPBE": 1.75}, "binding_energy_eV": {"r²SCAN+rVV10": 2.1, "HSE06+rVV10": 2.01, "rev-vdW-DF2": 1.69, "RPBE": 1.22}, "top_over_the_free_atom_eV": {"r²SCAN+rVV10": -0.4, "HSE06+rVV10": -0.38, "rev-vdW-DF2": 0.11, "RPBE": 0.53}, "deepest_minimum_over_the_solid_metal_eV": {"r²SCAN+rVV10": -0.41}, "top_over_the_solid_metal_eV": {"r²SCAN+rVV10": 1.28}, "deepest_minimum_over_an_adatom_on_the_perfect_sheet_eV": {"r²SCAN+rVV10": -0.92, "HSE06+rVV10": -1.0, "rev-vdW-DF2": -0.81, "RPBE": -0.87}, "top_over_an_adatom_on_the_perfect_sheet_eV": {"r²SCAN+rVV10": 0.77, "HSE06+rVV10": 0.63, "rev-vdW-DF2": 0.98, "RPBE": 0.89}}, "rates": {"about": "log₁₀ of the passages a second of an atom at the upper landing, by Arrhenius's law with an assumed, and not calculated, attempt frequency of 10¹³ per second. It leaves out getting away on the far side, and the atom's leaving by easier ways.", "at_100_C": {"r²SCAN+rVV10": 8.7, "HSE06+rVV10": 8.9, "rev-vdW-DF2": 5.6, "RPBE": 5.6, "spread_in_decades": 3.4}, "at_400_C": {"r²SCAN+rVV10": 10.6, "HSE06+rVV10": 10.8, "rev-vdW-DF2": 8.9, "RPBE": 8.9, "spread_in_decades": 1.9}}, "landing_from_above": {"nearest_neighbours_A": {"S": [2.37, 2.49], "Sn": [2.73]}, "guest_hirshfeld_moment_muB": 0.0, "guest_bader_charge_e": 0.62, "sheet_bonds_opened": ["S–Sn from 2.57 to 3.80 Å", "S–Sn from 2.55 to 3.18 Å"], "largest_move_of_a_sheet_atom_A": 1.12, "cell_moment_muB": {"r²SCAN+rVV10": 0.0, "HSE06+rVV10": 0.0, "rev-vdW-DF2": 0.0, "RPBE": 0.0}, "highest_filled_and_lowest_empty_level_from_the_upper_vacuum_eV": {"r²SCAN+rVV10": [-5.74, -4.94], "HSE06+rVV10": [-5.92, -4.78]}}, "landing_from_below": {"height_A": -1.09, "nearest_neighbours_A": {"S": [2.25, 2.28, 2.29]}, "guest_hirshfeld_moment_muB": 0.0, "guest_bader_charge_e": 0.94, "sheet_bonds_opened": ["S–Sn from 2.64 to 4.61 Å"], "largest_move_of_a_sheet_atom_A": 1.39, "cell_moment_muB": {"r²SCAN+rVV10": 0.0, "HSE06+rVV10": 0.0, "rev-vdW-DF2": 0.0, "RPBE": 0.0}, "highest_filled_and_lowest_empty_level_from_the_upper_vacuum_eV": {"r²SCAN+rVV10": [-5.83, -4.99], "HSE06+rVV10": [-6.05, -4.81]}}, "top_of_the_path": {"height_A": 0.43, "nearest_neighbours_A": {"S": [2.32], "Sn": [2.48, 2.52]}, "guest_hirshfeld_moment_muB": 0.0, "guest_bader_charge_e": 0.44, "sheet_bonds_opened": ["S–Sn from 2.57 to 3.74 Å", "S–Sn from 2.55 to 3.31 Å"], "largest_move_of_a_sheet_atom_A": 1.19, "cell_moment_muB": {"r²SCAN+rVV10": 0.0, "HSE06+rVV10": 0.0, "rev-vdW-DF2": 0.0, "RPBE": 0.0}, "highest_filled_and_lowest_empty_level_from_the_upper_vacuum_eV": {"r²SCAN+rVV10": [-6.11, -4.97], "HSE06+rVV10": [-6.36, -4.79]}, "energy_of_bending_the_sheet_alone_eV": 2.34}, "lower_minimum_with_an_atom_of_the_sheet_out_of_its_place": {"under_the_deepest_that_counts_eV": 0.08, "height_A": -1.32, "from_the_axis_A": 2.17, "nearest_neighbours_A": {"S": [2.23, 2.26, 2.27]}, "sheet_bonds_opened": ["S–Sn from 2.55 to 4.35 Å", "S–Sn from 2.44 to 4.29 Å", "S–Sn from 2.45 to 4.77 Å"]}, "path": {"about": "From above to below, in r²SCAN+rVV10, without the finer mesh. Energies count from the landing from above, and the images' include the smearing's entropy.", "steps": [{"minimum_eV": 0.0, "nearest_neighbours_A": {"S": [2.37, 2.49], "Sn": [2.73]}}, {"hop": "climbed", "top_eV": 0.39, "images_height_A": [1.61, 0.9, 0.43, -0.6, -1.26, -2.23, -2.15, -1.54, -1.09], "images_eV": [0.0, 0.1, 0.39, -0.14, -0.42, -0.96, -1.07, -1.21, -1.39], "images_cell_moment_muB": [0, 0, 0, 0, 0, 0, 0, 0, 0]}, {"minimum_eV": -1.39, "height_A": -1.09, "nearest_neighbours_A": {"S": [2.25, 2.28, 2.29]}}], "crosses_this_far_from_the_axis_A": 0.4}, "structures": {"about": "Cartesian positions in Å, from r²SCAN+rVV10, of the guest and of 24 of the sheet's atoms about its way.", "cell": [[14.62, 0.0, 0.0], [-7.31, 12.662, 0.0], [0.0, 0.0, 17.0]], "empty": ["Sn -1.66 0.96 0.51", "S -1.89 -1.12 -1.50", "Sn -3.61 4.19 0.14", "S -1.78 3.39 1.67", "S -3.45 1.99 -1.14", "Sn 1.84 -5.31 -0.04", "Sn -0.08 -2.30 -0.35", "S 1.70 -3.05 1.30", "S 0.00 -4.39 -1.63", "Sn 1.95 1.22 -0.35", "S 3.49 0.05 1.30", "S 1.73 -1.00 -1.58", "Sn -0.02 4.22 0.03", "S 1.86 3.09 1.40", "S 0.03 2.20 -1.50", "Sn 3.62 -2.09 -0.10", "S 3.81 2.20 -1.63", "Sn -5.43 1.03 0.14", "S -3.83 -0.15 1.67", "S -5.50 -1.03 -1.41", "Sn -1.86 -5.31 -0.01", "Sn -3.67 -2.10 0.03", "S -1.75 -3.16 1.40", "S -3.67 -4.22 -1.45"], "landing_from_above": ["Zn -0.48 -1.20 1.27", "Sn -1.74 1.08 0.47", "S -1.75 -1.13 -1.49", "Sn -3.65 4.20 0.17", "S -1.87 3.31 1.77", "S -3.52 2.02 -1.17", "Sn 1.83 -5.37 -0.20", "Sn 0.34 -2.29 -1.39", "S 1.42 -2.76 0.85", "S -0.04 -4.61 -1.87", "Sn 1.75 1.03 0.10", "S 3.82 -0.19 1.41", "S 2.20 -1.09 -2.22", "Sn -0.01 4.23 0.20", "S 1.83 3.19 1.64", "S -0.19 2.24 -1.28", "Sn 3.71 -2.01 -0.31", "S 3.60 2.13 -1.36", "Sn -5.47 1.05 0.12", "S -3.81 -0.10 1.68", "S -5.40 -1.06 -1.40", "Sn -1.87 -5.25 0.04", "Sn -3.68 -2.11 0.15", "S -1.88 -3.08 1.59", "S -3.67 -4.19 -1.36"], "landing_from_below": ["Zn -2.25 0.87 -1.20", "Sn -1.17 1.20 1.78", "S -1.83 -1.24 -1.98", "Sn -3.70 4.23 -0.03", "S -2.04 3.59 1.85", "S -3.89 2.31 -1.77", "Sn 1.83 -5.29 -0.12", "Sn 0.03 -2.30 -0.60", "S 1.69 -3.11 1.24", "S -0.01 -4.44 -1.77", "Sn 1.89 0.87 0.66", "S 4.06 -0.27 1.67", "S 1.87 -1.01 -1.53", "Sn -0.06 4.28 0.33", "S 1.78 3.39 1.83", "S -0.31 1.95 -0.69", "Sn 3.67 -2.12 -0.07", "S 3.45 2.00 -1.11", "Sn -5.51 1.12 -0.25", "S -3.43 0.10 0.98", "S -5.50 -1.04 -1.68", "Sn -1.86 -5.33 -0.16", "Sn -3.62 -2.14 -0.36", "S -1.72 -3.00 1.10", "S -3.71 -4.35 -1.64"], "top_of_the_path": ["Zn -0.29 -0.24 0.29", "Sn -2.07 1.31 1.04", "S -1.57 -1.11 -1.44", "Sn -3.71 4.30 0.25", "S -1.94 3.57 1.95", "S -3.50 2.03 -0.93", "Sn 1.84 -5.32 -0.22", "Sn 0.42 -2.43 -1.43", "S 1.54 -2.91 0.76", "S -0.04 -4.71 -1.94", "Sn 1.80 1.13 -0.04", "S 3.71 -0.17 1.25", "S 2.24 -1.21 -2.34", "Sn -0.01 4.24 0.10", "S 1.83 3.12 1.55", "S -0.14 2.31 -1.34", "Sn 3.72 -2.09 -0.43", "S 3.61 2.11 -1.47", "Sn -5.52 1.07 0.26", "S -3.94 -0.12 1.93", "S -5.29 -1.01 -1.27", "Sn -1.89 -5.24 0.06", "Sn -3.62 -2.16 0.26", "S -1.80 -3.19 1.49", "S -3.67 -4.17 -1.39"]}, "notes_on_the_results": {"doubts": ["The finer k-mesh moved r²SCAN+rVV10's barrier from 0.40 to 0.32 eV, so it probably depends on the cell's size too."]}, "run_times": ["relaxation with r²SCAN+rVV10 in our DFT code (3 atoms): 7 s on 8 vCPUs (AMD EPYC).", "starting structures, relaxed by the learned potential PET-MAD-S 1.6 (47 atoms): 28 s on 4 vCPUs (AMD EPYC).", "r²SCAN+rVV10 relaxations in our DFT code, with searches for lower electronic states, 23 runs (47 to 48 atoms): 24 to 416 s each on 16 vCPUs (AMD EPYC, Intel Xeon).", "a search for resting places and paths, by the learned potential PET-MAD-S 1.6 (48 atoms): 227 s on 8 vCPUs (Intel Xeon).", "r²SCAN+rVV10 climbing elastic band in our DFT code, with a search for lower electronic states at its top, 3 runs (48 atoms): 169 to 265 s each on 16 vCPUs (AMD EPYC, Intel Xeon, Intel Xeon 6975P-C).", "single points in our DFT code, with searches for lower electronic states, by r²SCAN+rVV10, rev-vdW-DF2, RPBE, 5 runs (1 to 48 atoms): 23 to 383 s each on 16 vCPUs (AMD EPYC, Intel Xeon, Intel Xeon Platinum 8488C).", "HSE06+rVV10 single point in our DFT code, started from r²SCAN+rVV10's, with searches for lower electronic states, 3 runs (48 atoms): 22 to 32 s each on one H100.", "single points in our DFT code, with searches for lower electronic states, by r²SCAN+rVV10 (47 atoms): 135 s on 16 vCPUs (AMD EPYC 9755).", "HSE06+rVV10 single point in our DFT code, started from r²SCAN+rVV10's, with searches for lower electronic states, 2 runs (1 to 47 atoms): 14 to 18 s each on one H200.", "r²SCAN+rVV10 relaxation of the solid metal in our DFT code (2 atoms): 17 s on 8 vCPUs (AMD EPYC)."]}